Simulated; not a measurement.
{"property": "adsorption energy", "adsorbate": "Cl", "adsorbate_name": "chlorine atom", "adsorbate_formula": "Cl", "surface": "bare rutile SnO₂(110)", "series": ["Adsorption of single atoms on bare rutile SnO₂(110), changing the element", "Adsorption of Cl on bare oxides, changing the oxide", "Adsorption of Cl on the bare (110) faces of rutile oxides, changing the metal", "Adsorption of Cl on rutile SnO₂(110), changing how the surface is ended"], "definition": "The energy of the slab with one adsorbate, less those of the relaxed clean slab and the free adsorbate, so that a negative one means binding. It has no zero-point, thermal or spin–orbit term.", "method": "Plane-wave PAW DFT, with a dipole correction and Gaussian smearing of 0.01 eV, extrapolated to none. r²SCAN+rVV10 relaxed the slabs at a cutoff of 570 eV with the Γ point. rev-vdW-DF2, RPBE-D3, HSE06-D3 and ωB97M-V are self-consistent single points on those structures, at 510 eV (570 for ωB97M-V). D3 is the dftd3 library's, with zero damping for RPBE and Becke–Johnson damping for HSE06. The free adsorbate is in a box, at Γ. The DFT code's cutoffs are the middle of a smooth edge, and its single points have its search for lower electronic states. Its runs with the adsorbate are spin-polarised, with the total moment held. Another of this case's structures may have a partly filled band, so this one and the clean slab also had single points with a Γ-centred 3×3 mesh. Those move its energy in r²SCAN+rVV10 only by 0.01 eV (0% of the first value), and the first mesh's values are kept. The lowest few structures were ranked again on the denser mesh, which gives the other relaxed structures' energies.", "slab": "The slab was cut from the bulk crystal, with 4 trilayers, of which the lowest 2 are held. Its back is bare and relaxed. Its cell has 96 O and 48 Sn, and one adsorbate on one side, which is 0.78 per nm².", "search": "The learned potential PET-MAD with D3 proposed poses from 64 starts and 8 further moves. DFT took a few steps in 4 trials, and went on to relax 2. The search didn't look for reactions with the surface or for sites beneath it, which may lie lower. Starts were put in contact, so a barrier may lie between the gas and a structure here.", "known_errors": "Against 25 measured energies of small molecules on bare MgO, TiO₂ and ZnO, r²SCAN+rVV10 passed our check. It missed them by 0.12 eV on average (20% of their mean), always binding too strongly, and changes between like cases by 0.08 eV (23%). The other methods' errors in the energies were 9% in rev-vdW-DF2, 17% in RPBE-D3, 24% in HSE06-D3 and 19% in ωB97M-V. None of those adsorbates had Cl, so this case counts as unchecked. In 76 adsorptions of molecules on silicon and, less often, its oxide and nitride, mostly weak ones, the mean differences from our values corrected to CCSD(T) were 8% (0.05 eV) for r²SCAN+rVV10, 10% for rev-vdW-DF2, 12% for ωB97M-V, 15% for RPBE-D3 and 17% for HSE06-D3. In 70 random cases, two searches that were at least as thorough as this one differed by over 0.05 eV in five (by up to 1.2 eV, or about 50%), and in a sixth only one of them found a minimum with the molecule whole. So a lower structure is missed in a few per cent or more. In 25 cases, 1.3 to 2 times the area moved the energy by 0.02 eV on average (1%), and 0.19 at most. In 27 cases on nine crystalline faces, a slab half as thick again moved it by 0.01 eV on average (1%) and 0.08 at most, but on rutile TiO₂(110) the thickness moved it by up to 0.3 eV (12%).", "notes": ["Binding on this face changes with the number of layers. On the bare slab, split water is bound about 0.1 eV (6%) more weakly than with five or six."], "adsorption_energy_eV": {"r²SCAN+rVV10": -1.72, "rev-vdW-DF2": -1.62, "RPBE-D3": -1.46, "HSE06-D3": -1.53, "ωB97M-V": -1.35}, "the_same_from_half_of_Cl2_eV": {"r²SCAN+rVV10": -0.41, "rev-vdW-DF2": -0.2, "RPBE-D3": -0.17, "HSE06-D3": -0.22, "ωB97M-V": -0.1}, "in_r²SCAN+rVV10": {"geometry": {"about": "A bond here is a distance within 0.4 Å of the sum of two covalent radii, or 0.3 Å with H.", "binding": "It is bonded to 1 Sn of the surface.", "bonds_to_the_surface": {"adsorbate Cl to surface Sn (which had bonds to 5 O)": {"ang": [2.48], "bond_index_ICOBI": [0.55]}}, "height_of_its_lowest_Cl_over_the_outermost_O_ang": 0.9, "largest_move_in_the_slab_but_for_H_ang": {"O": 0.3}, "shortest_distance_to_its_periodic_images_ang": 11.71}, "parts_of_the_energy_eV": {"straining_the_slab": 0.69, "joining_the_two_in_those_shapes": -2.41}, "rVV10's_term_within_the_whole_eV": -0.18, "bader_charges_e": {"net_on_the_adsorbate's_atoms": -0.35, "at_its_closest_bonds_before_and_after": {"surface Sn (which had bonds to 5 O)": [2.53, 2.53]}}, "shift_of_the_vacuum_level_on_adsorption_eV": 0.02, "moments_muB": {"free_adsorbate": 1.0, "clean_slab": 0.0, "slab_with_the_adsorbate": 1.0, "of_which_on_the_adsorbate_by_hirshfeld": 0.37, "largest_on_an_atom_of_the_slab": {"O": 0.57}}, "vibrations": {"about": "Harmonic and unscaled. The slab is fixed but for atoms bonded to the adsorbate (unless 6.5 or more times as heavy as their partner), so some modes are partly the slab's. The zero-point change is with all of it fixed. The adsorbed list has only modes with over 12% of their kinetic energy on the adsorbate. Modes against the surface are rough, and those under 100 cm⁻¹ aren't listed.", "adsorbed_per_cm": [278], "change_of_zero_point_energy_on_adsorption_eV": 0.03}, "other_relaxed_structures": [{"binding": "It is bonded to 1 O of the surface.", "closest_bonds": ["adsorbate Cl to surface O (which had bonds to 2 Sn), 1.69 Å"], "energy_from_the_same_zero_eV": -0.87}], "structure": {"about": "In Å, from the slab's nearest atom, with z along the outward normal.", "cell_ang": [[11.709, 0.0, 0.0], [4.018, 10.997, 0.0], [0.0, 0.0, 30.0]], "adsorbate": ["Cl 0.48 -0.68 2.33"], "nearest_atoms_of_the_slab": ["Sn 0.00 0.00 0.00", "O 1.81 -2.59 1.44", "O 2.08 -0.06 -0.15", "O -0.65 -1.97 -0.14", "O 0.60 1.98 0.19", "O -2.06 0.12 0.19", "Sn 3.23 -1.73 0.17", "Sn 0.52 -3.63 0.17", "O 4.47 -0.83 1.41", "O -0.76 -4.49 1.41"]}}, "orbital_levels_from_the_vacuum_eV": {"about": "A thin slab's edges differ from a thick crystal's, and may be those of either face. An empty level within 1.2 eV of the vacuum is left out.", "r²SCAN+rVV10": {"clean_slab_over_the_whole_zone": {"highest_filled": -7.83, "lowest_empty": -6.4}, "free_adsorbate": {"highest_filled": -8.41, "lowest_empty": -7.13}, "with_the_adsorbate_on_the_mesh": {"highest_filled": -7.87, "lowest_empty": -6.79, "shares_of_those_on_the_adsorbate": [0.0, 0.34]}}, "HSE06": {"clean_slab_over_the_whole_zone": {"highest_filled": -8.64, "lowest_empty": -6.22}, "free_adsorbate": {"highest_filled": -9.18, "lowest_empty": -6.64}, "with_the_adsorbate_on_the_mesh": {"highest_filled": -8.69, "lowest_empty": -6.38, "shares_of_those_on_the_adsorbate": [0.0, 0.24]}}}, "runs_below": "They are those on the slab with its adsorbate, and any that ran out of memory. The references' had like inputs, and are left out with their warnings. The first steps were stopped after six on purpose, which the DFT code can call a failure.", "run_times": ["search for poses with the learned potential PET-MAD-S 1.6.0 and D3 (145 atoms): 689 s on 16 vCPUs (AMD EPYC).", "r²SCAN+rVV10 first steps from several poses in the DFT code (145 atoms): 1,195 s on 8 vCPUs (AMD EPYC).", "r²SCAN+rVV10 relaxation (145 atoms): 488 s on 8 vCPUs (Intel Xeon).", "r²SCAN+rVV10 forces at displaced structures, for vibrations, in the DFT code (145 atoms): 996 s on 8 vCPUs (AMD EPYC).", "r²SCAN+rVV10 single point, 2 runs (145 atoms): 274 to 608 s each on 8 vCPUs (AMD EPYC).", "rev-vdW-DF2 and RPBE single points (145 atoms): 346 s on 8 vCPUs (AMD EPYC).", "HSE06 single point (145 atoms): 25 s on one H200.", "ωB97M-V single point (145 atoms): 83 s on one H200.", "r²SCAN+rVV10 single point, 2 runs (145 atoms): 403 to 713 s each on 32 vCPUs (AMD EPYC, AMD EPYC 9755)."]}